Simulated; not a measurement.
{"formula": "TaWSe4", "space_group": "Pm", "property": "relaxed structure and formation energy", "method": {"name": "r²SCAN+rVV10", "program": "our DFT code", "known_error": "On layered crystals in our tests, it missed measured formation enthalpies by 0.08 eV per atom and volumes by 1.9% on average. Its competing phases and elements may have used any of our builds. Put on one zero, their energies agreed within 0.13 meV per atom in nine of ten, but about one magnetic run in fifty ended in another state."}, "notes": ["A learned potential took the relaxation's first steps, and DFT finished it. No distortion of lower symmetry was looked for, except any that an order of spins or orbitals brings, so the crystal may be unstable against one.", "The values with spin–orbit coupling rest on a further run, with no atom moved and the spins started along c. All the others leave it out. In our tests on six compounds, our DFT code and VASP differed by 0.01 eV per atom on average in the coupling's effect on the formation energy.", "The hull is built from a list of measured and predicted phases of these elements, in the same method. Most of those were relaxed by a learned potential and then loosely by DFT, which in a few left the potential's cell as it was.", "In our tests the cohesive energies of 22 transition metals missed by 0.4 eV per atom on average, and a compound carries its elements' errors in proportion.", "A label such as Se1 counts that element's sites, in the structure's order.", "The formation energy is relative to bcc Ta, bcc W and trigonal Se.", "Its gap is called direct or indirect in the zone of the magnetic cell, which is twice as large as the crystal's primitive cell and folds its bands.", "With spin–orbit coupling a gap in r²SCAN+rVV10 is usually too narrow, so it needn't be nearer the real one than the gap without.", "r²SCAN+rVV10 can choose the wrong magnetic order, or give one to a crystal that really has none."], "caution": "Some of these results are doubtful; see the notes after them.", "values": {"formation_energy_eV_per_atom": -0.764, "energy_above_hull_meV_per_atom": 12, "cohesive_energy_eV_per_atom": 5.35, "band_gap_eV": 0.11, "gap_is_direct": false, "least_direct_gap_eV": 0.33, "density_g_per_cm3": 8.84, "volume_Å3_per_atom": 21.32, "magnetic_order": "antiferromagnetic", "kind_of_order_is_decided_in_this_method": true, "net_moment_μB_per_formula_unit": 0.0, "formation_energy_with_spin_orbit_eV_per_atom": -0.754, "band_gap_with_spin_orbit_eV": 0.0, "dimensions_of_bonding": 2, "is_polar": true, "nearest_neighbours_Å": {"W–Se": 2.54, "Ta–Se": 2.57}, "neighbours": {"Ta": "6 Se (4 at 2.57, 1 at 2.59 and 1 at 2.60 Å), 4 W (2 at 3.30 and 2 at 3.47 Å) and 2 Ta at 3.38 Å [TaSe₆ trigonal prism]", "W": "6 Se (2 at 2.54 and 4 at 2.55 Å), 4 Ta (2 at 3.30 and 2 at 3.47 Å) and 2 W at 3.38 Å [WSe₆ trigonal prism]", "Se1": "2 W at 2.55 Å and 1 Ta at 2.60 Å", "Se2": "2 W at 2.55 Å and 1 Ta at 2.59 Å", "Se3": "1 W at 2.54 Å and 2 Ta at 2.57 Å", "Se4": "1 W at 2.54 Å and 2 Ta at 2.57 Å"}, "lowest_mixture_of_other_formulas": [{"formula": "TaSe2", "space_group": "P6_3/mmc", "share_of_atoms": 0.5, "formation_energy_eV_per_atom": -0.938, "structure_is_from": "the Materials Project"}, {"formula": "WSe2", "space_group": "P6_3/mmc", "share_of_atoms": 0.5, "formation_energy_eV_per_atom": -0.614, "structure_is_from": "the Materials Project"}], "energy_above_that_mixture_meV_per_atom": 12}, "measured": ["Measured on W0.50Ta0.50Se2 (alloy, CdCl2 type, R-3m): density 8.999 g/cm³ (powder, X-ray density)."], "structure": {"cell": {"a": 5.863, "b": 3.383, "c": 6.744, "beta": 106.97}, "sites": [["Ta", "1a", 0, 0, 0], ["W", "1b", 0.4828, 0.5, 0.9997], ["Se", "1a", 0.5702, 0, 0.7479], ["Se", "1a", 0.739, 0, 0.2515], ["Se", "1b", 0.0718, 0.5, 0.7375], ["Se", "1b", 0.2479, 0.5, 0.2614]], "relaxed_in": "r²SCAN+rVV10", "before_relaxation": {"source": "a calculated one from the Open Quantum Materials Database", "space_group": "Amm2", "cell": {"a": 3.393, "b": 20.085, "c": 5.896}, "sites": [["Ta", "2a", 0, 0, 0], ["W", "2b", 0.5, 0, 0.4871], ["Se", "4d", 0, 0.0819, 0.6567], ["Se", "4e", 0.5, 0.0844, 0.1626]]}}, "notes_on_the_results": {"notes": ["The crystal's relaxation began in space group Amm2 with 6 atoms in the primitive cell, and didn't keep that symmetry.", "Through its 6 Se, Ta shares edges with 2 Ta and 4 W. Through its 6 Se, W shares edges with 4 Ta and 2 W.", "The strongest bonds, judged by their lengths, form layers, and the shortest contact between those is Se–Se at 3.65 Å.", "Another structure of this formula, one from our own calculations in space group Pm too but with its atoms arranged differently, lies 12 meV per atom below the crystal. That structure has a formation energy of −0.776 eV per atom and 21.3 Å³ per atom, and is listed with 12 atoms in its primitive cell. On its own mesh of k-points, that structure's gap is zero in r²SCAN+rVV10.", "With spin–orbit coupling any gap is at most 0.05 eV.", "In r²SCAN+rVV10, a gap as narrow as this crystal's is often half the real one, or less."]}, "run_times": {"relaxation_and_ground_state": ["The learned potential PET-MAD, first guess at the structure, which DFT may not use (6 atoms): 13 s on 4 vCPUs (AMD EPYC).", "Our DFT code, r²SCAN+rVV10 single point, 11 runs (6 atoms): from 10 s (360 k-points, light settings) to 19 s (240 k-points, spin-polarised, light settings) on 4 vCPUs (AMD EPYC), summing to 2.7 min.", "Our DFT code, r²SCAN+rVV10 single point, 9 runs (12 atoms, light settings): from 14 s (240 k-points) to 39 s (112 k-points, spin-polarised) on 16 vCPUs (AMD EPYC), summing to 3.5 min.", "Our DFT code, r²SCAN+rVV10 relaxation, 8 runs: from 13 s (6 atoms, 320 k-points, 7 steps) to 2.2 min (12 atoms, 384 k-points, spin-polarised, 9 steps) on 16 vCPUs, summing to 7.0 min.", "Our DFT code, r²SCAN+rVV10 single point with band energies, 4 runs (12 atoms, spin-polarised): from 13 s (48 k-points, bands at 12 k-points) to 83 s (384 k-points, bands at 53 k-points) on 16 vCPUs (AMD EPYC), summing to 4.1 min.", "Our DFT code, r²SCAN+rVV10+SOC single point with band energies (12 atoms, 48 k-points, bands at 12 k-points): 23 s on 16 vCPUs (AMD EPYC).", "Together these used 4.2 vCPU-hours."]}}